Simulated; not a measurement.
{"property": "adsorption energy", "adsorbate": "H2O2", "adsorbate_name": "hydrogen peroxide", "adsorbate_formula": "H2O2", "surface": "bare Rh(111)", "series": ["Adsorption of oxidants on bare Rh(111), changing the oxidant", "Adsorption of H2O2 on the close-packed faces of bare metals, changing the metal"], "definition": "The energy of the slab with one adsorbate, less those of the relaxed clean slab and the free adsorbate, so that a negative one means binding. It has no zero-point, thermal or spin–orbit term.", "method": "Plane-wave PAW DFT, with a dipole correction and Gaussian smearing of 0.2 eV, extrapolated to none. r²SCAN+rVV10 relaxed the slabs at a cutoff of 570 eV with a shifted 2×2 mesh, and their energies are single points with a Γ-centred 3×3 mesh. rev-vdW-DF2, vdW-DF2 and RPBE each relaxed the lowest structure and its references again, with no search of its own (so a looser form may be lower in it) and with the slab scaled to its own lattice, at 510 eV (570 for vdW-DF2). The free adsorbate is in a box, at Γ with 0.01 eV of smearing. The DFT code's cutoffs are the middle of a smooth edge, and its single points have its search for lower electronic states. The slab's runs have no spin, though r²SCAN+rVV10 would lower the clean one's free energy at this smearing by 0.10 eV by making it magnetic, which is probably an artefact.", "slab": "The slab was cut from the bulk crystal, with 4 atomic layers. The lowest 2 are held at the bulk's places. Its cell has 64 Rh, and one adsorbate on one side, which is 1.01 per nm².", "search": "The learned potential PET-MAD with D3 and another learned potential proposed poses from 208 starts and 48 further moves. DFT took a few steps in 15 trials, and went on to relax 5. The search was for the whole molecule, and didn't look for its reactions, whose products may lie much lower. Starts were put in contact, so a barrier may lie between the gas and a structure here.", "known_errors": "Against 16 measured energies of NH₃ and small organic molecules on Cu, Ag, Au and Pt, r²SCAN+rVV10 failed our check. It missed them by 0.22 eV on average (31% of their mean), always binding too strongly, and changes between like cases by 0.22 eV (42%). The other methods' errors in the energies were 11% in rev-vdW-DF2, 34% in vdW-DF2 and 55% in RPBE (4 cases). Against the RPA on its own structures, on Cu, Ru, Mo and TiN, r²SCAN+rVV10 bound molecules more strongly by 0.42 eV on average (44%, in 38 cases), and atoms and radicals by 0.45 eV (12%, in 17). rev-vdW-DF2 did so by 21% and 13%. In 70 random cases, two searches that were at least as thorough as this one differed by over 0.05 eV in five (by up to 1.2 eV, or about 50%), and in a sixth only one of them found a minimum with the molecule whole. So a lower structure is missed in a few per cent or more. In 25 cases, 1.3 to 2 times the area moved the energy by 0.02 eV on average (1%), and 0.19 at most. On ten metallic faces two more held layers moved CO's and O's energies by 0.06 eV on average (2%), and by 0.13 at most.", "adsorption_energy_eV": {"r²SCAN+rVV10": -0.79, "rev-vdW-DF2": -0.63, "vdW-DF2": null, "RPBE": -0.13}, "why_null": {"vdW-DF2": "It didn't keep this form in that functional. It is split into 2 × OH (bonded to the surface's Rh). Within the adsorbate 1 O–O bond opened."}, "agreement": "The 3 functionals agree on the sign. They span 0.66 eV, or 84% of r²SCAN+rVV10's value.", "lower_product_from_another_start": {"about": "So in r²SCAN+rVV10 the whole adsorbate is at best metastable. The barrier to this wasn't calculated and may be high, and other products may lie lower.", "binding": "It is split into O (bonded to the surface's Rh) and H2O (bonded to the surface's Rh). Within the adsorbate 1 O–O and 1 O–H bonds opened and 1 O–H bond formed.", "energy_from_the_same_zero_eV": {"r²SCAN+rVV10": -3.96, "rev-vdW-DF2": -3.64, "vdW-DF2": -3.4, "RPBE": -2.93}}, "in_r²SCAN+rVV10": {"geometry": {"about": "A bond here is a distance within 0.4 Å of the sum of two covalent radii, or 0.3 Å with H.", "binding": "1 of its O is bonded to 1 Rh of the surface.", "bonds_to_the_surface": {"adsorbate O (which had bonds to 1 H and 1 O) to surface Rh": {"ang": [2.19], "bond_index_ICOBI": [0.23]}}, "height_of_its_lowest_O_over_the_outermost_Rh_ang": 2.25, "its_most_changed_bonds_free_and_adsorbed_ang": {"O–H": [[0.965, 0.987], [0.966, 0.974]], "O–O": [[1.451, 1.465]]}, "angles_free_and_adsorbed_deg": {"at its bonded O": [[100.2], [101.6]]}, "largest_move_in_the_slab_but_for_H_ang": {"Rh": 0.07}, "shortest_distance_to_its_periodic_images_ang": 8.39}, "parts_of_the_energy_eV": {"straining_the_slab": 0.03, "straining_the_adsorbate": 0.02, "joining_the_two_in_those_shapes": -0.84}, "rVV10's_term_within_the_whole_eV": -0.21, "bader_charges_e": {"net_on_the_adsorbate's_atoms": -0.01, "at_its_closest_bonds_before_and_after": {"adsorbate O (which had bonds to 1 H and 1 O)": [-0.57, -0.61], "surface Rh": [-0.06, 0.1]}}, "dipole_of_the_free_adsorbate_debye": 1.75, "work_function_clean_and_covered_eV": [5.23, 5.21], "d_band_centre_of_the_clean_site_from_the_fermi_level_eV": {"Rh": -1.91}, "vibrations": {"about": "Harmonic and unscaled. The slab is fixed but for atoms bonded to the adsorbate (unless 6.5 or more times as heavy as their partner), so some modes are partly the slab's. The zero-point change is with all of it fixed. The adsorbed list has only modes with over 12% of their kinetic energy on the adsorbate. Modes against the surface are rough, and those under 100 cm⁻¹ aren't listed.", "free_per_cm": [3758, 3757, 1439, 1333, 942, 377], "adsorbed_per_cm": [3614, 3328, 1401, 1282, 808, 556, 302, 272, 199, 128], "change_of_zero_point_energy_on_adsorption_eV": 0.02}, "structure": {"about": "In Å, from the slab's nearest atom, with z along the outward normal.", "cell_ang": [[10.714, 0.0, 0.0], [-5.357, 9.279, 0.0], [0.0, 0.0, 23.0]], "adsorbate": ["O 0.05 -1.22 2.87", "O -0.06 0.07 2.19", "H -0.05 -1.84 2.11", "H -0.98 0.32 2.38"], "nearest_atoms_of_the_slab": ["Rh 0.00 0.00 0.00", "Rh -1.36 -2.33 -0.07", "Rh 1.34 -2.34 -0.07", "Rh -2.70 0.00 -0.07", "Rh -1.35 2.33 -0.07", "Rh 1.34 2.33 -0.07", "Rh -0.01 -4.64 -0.07", "Rh 2.69 0.00 -0.07", "Rh -0.01 -1.55 -2.21", "Rh -4.03 2.32 -0.07"]}}, "as_the_other_functionals_relaxed_it": {"rev-vdW-DF2": {"lattice_longer_by_percent": 0.6, "bond_from_its_O_to_Rh_ang": 2.2}, "RPBE": {"lattice_longer_by_percent": 1.7, "bond_from_its_O_to_Rh_ang": 2.36}}, "orbital_levels_from_the_vacuum_eV": {"about": "An empty level within 1.2 eV of the vacuum is left out.", "r²SCAN+rVV10": {"free_adsorbate": {"highest_filled": -6.84}}}, "runs_below": "They are those on the slab with its adsorbate, and any that ran out of memory. The references' had like inputs, and are left out with their warnings. The first steps were stopped after six on purpose, which the DFT code can call a failure.", "run_times": ["relaxations with a learned potential, and not DFT (68 atoms): 6 s on one shared H100.", "search for poses with the learned potential PET-MAD-S 1.6.0 and D3 (68 atoms): 872 s on 16 vCPUs (AMD EPYC).", "r²SCAN+rVV10 first steps from several poses in the DFT code, 5 runs (68 atoms): 320 to 918 s each on 8 vCPUs (AMD EPYC, Intel Xeon).", "r²SCAN+rVV10 relaxation, 3 runs (68 atoms): 145 to 790 s each on 8 vCPUs (AMD EPYC, Intel Xeon).", "r²SCAN+rVV10 forces at displaced structures, for vibrations, in the DFT code (68 atoms): 4,876 s on 8 vCPUs (Intel Xeon).", "r²SCAN+rVV10 single point, 2 runs (68 atoms): 278 to 1,055 s each on 8 vCPUs (AMD EPYC, Intel Xeon).", "rev-vdW-DF2 relaxation, 2 runs (68 atoms): 105 to 129 s each on 8 vCPUs (AMD EPYC).", "rev-vdW-DF2 single point, 2 runs (68 atoms): 180 s each on 8 vCPUs (Intel Xeon).", "vdW-DF2 relaxation, 2 runs (68 atoms): 239 to 650 s each on 8 vCPUs (AMD EPYC).", "vdW-DF2 single point, 2 runs (68 atoms): 55 to 166 s each on 8 vCPUs (AMD EPYC, Intel Xeon).", "RPBE relaxation, 2 runs (68 atoms): 142 to 172 s each on 8 vCPUs (AMD EPYC, Intel Xeon).", "RPBE single point, 2 runs (68 atoms): 85 to 122 s each on 8 vCPUs (AMD EPYC, Intel Xeon)."]}